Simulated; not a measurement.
{"material": "amorphous SiO₂/largely crystalline HfO₂ with an oxide layer of Ca, at 3.6×10¹⁴ cations/cm²", "family": "thinner and thicker dipole layers between amorphous silica and largely crystalline hafnia", "design": {"dopant": "Ca", "codopant": null, "share": 50, "cations": 4}, "added_cations_1e14_per_cm2": {"Ca": 3.63}, "method": "Learned potentials made this structure. NEP89 quenched the two films, and PET-MAD relaxed them, and then, with every mass set to 25 u, melted the middle of the stack at 5000 K, held it at 3200 K for 4.5 ps, cooled it to 1400 K in 9 ps and then to 100 K, and relaxed it. r²SCAN at 500 eV (PAW, Γ point, dipole correction) then relaxed it for up to 12 steps, towards 0.12 eV/Å. Atoms tagged 0 stayed where the potentials put them, and those tagged 2 moved as one body. The undoped stacks' and crystalline oxides' values were calculated beforehand in the DFT code, with the same PAW files. A threshold shift is the vacuum step of a blank, which is the same stack with a layer of HfO₂, less this stack's. The blank's layer has as many cations as this one. What HSE06 adds to the blank is taken from a blank with eight. No cell was tested for whether bonds still join the silica to the hafnia.", "check_against_measurements": "At this dose the method failed its check. With La, Al and Y, mean shifts from the blank were 0.165 V off, where predicting no shift gives 0.166, though the three came out in the measured order. From the stack with no layer, which wasn't the check's zero, they were 0.05 V off. The measured values were interpolated or scaled from other doses, and the other elements and quantities are unchecked at this one. No measured shift was compared for Ca.", "limits": "There is no silicon channel, gate metal or fixed charge, and the layer was put at the interface by hand. The potentials have no explicit long-range electrostatics. PET-MAD's energies favour large dipoles more than r²SCAN's do, so it probably exaggerates differences between layers. The slab's free faces can set its gap. The melt's height is fixed by an assumed volume for each oxide, which the added thickness mostly repeats.", "note": "This is one small glass. Its step scatters from glass to glass by 0.6 to 1.2 V, depending on the layer, so only the mean of many is a prediction. A state's shares are as the DFT code divides it among the atoms, and another division would give other shares.", "zero_of_the_shifts": "The blank only adds HfO₂ to HfO₂, which should shift nothing, yet its vacuum step lies 0.21 ± 0.05 V from that of the stack with no layer, for an unknown cause. So the zero of these shifts is unsure by about that much, and those from the blank were mostly more negative than the measured ones.", "threshold_shift_of_all_cells_V": {"mean": -0.455, "standard_error": 0.08, "cells": 128, "mean_from_the_stack_with_no_layer": -0.241}, "r2SCAN": {"vacuum_step_hafnia_less_silica_eV": -1.565, "slab_gap_eV": 4.108, "highest_filled_state_shares": {"O": 0.95, "Si": 0.02, "Hf": 0.01, "Ca": 0.02}, "lowest_empty_state_shares": {"O": 0.4, "Si": 0.0, "Hf": 0.6, "Ca": 0.0}, "threshold_shift_V": -0.752, "largest_force_left_eV_per_angstrom": 0.146, "dopants": {"Ca": {"effective_coordination_number": 5.03, "oxygen_bond_angstrom": 2.366, "share_of_its_oxygens_on_Si": 0.79, "share_of_its_oxygens_on_Hf": 0.47}}, "Si_O_Si_bridges": 42, "oxygens_on_one_Si": 12, "O_O_bonds": 0}, "structure_from_the_learned_potentials": {"cell_angstrom": [10.5, 10.5, 28.0], "elements": "O O Si O Si O O O O O Si Si O O O O O O O Si O O Si O O O O O Si O O O O Si O Si O Si O O Si O O O Si O O O Si O Si Si Si Si Si O O O O O O O O O Si Si Si Si O Si O Si Hf O O O Hf Hf O O O O O O Hf Hf O O O O O O O O O O O O O O O Hf Hf O O Hf Hf O O Hf Hf O O O Hf O O Hf Hf Hf O Hf O O O O O Hf O O Hf Hf O Hf O O O O Hf Hf O O Hf Hf Ca O O Ca O Ca O Ca", "tags": "00010011011110000011101100110101000001010110010010111111110011111000000011221221212122212111122122222211211112222122112211212112221121111212111211111111", "positions_angstrom": [[3.497, 2.172, 6.44], [4.709, 10.22, 8.767], [0.591, 2.062, 8.802], [7.434, 2.573, 9.295], [2.102, 1.363, 6.45], [1.678, 7.81, 5.342], [0.851, 2.085, 10.395], [2.916, 3.543, 11.25], [9.574, 1.588, 8.458], [8.306, 0.666, 10.836], [6.85, 3.935, 9.861], [8.597, 5.694, 11.759], [5.547, 3.743, 10.786], [1.025, 2.388, 5.785], [9.637, 4.157, 6.533], [4.038, 8.484, 5.994], [7.383, 0.137, 8.409], [5.687, 0.768, 6.6], [5.248, 7.931, 10.645], [4.233, 4.46, 11.381], [9.43, 5.195, 13.006], [10.448, 8.305, 9.075], [4.594, 1.01, 9.757], [7.988, 4.542, 10.82], [1.365, 6.654, 7.723], [8.922, 6.267, 8.154], [7.818, 8.021, 9.805], [2.403, 7.847, 9.996], [2.509, 8.99, 6.1], [0.474, 6.76, 15.176], [2.26, 10.498, 5.575], [3.199, 1.064, 10.518], [4.19, 7.248, 8.371], [8.236, 1.189, 9.277], [9.948, 6.637, 5.807], [6.011, 10.142, 7.741], [7.526, 5.428, 6.113], [3.94, 7.239, 9.956], [5.747, 3.474, 6.515], [6.893, 1.028, 13.226], [4.978, 2.168, 7.054], [7.305, 6.732, 12.053], [9.665, 6.51, 10.779], [4.911, 2.234, 8.698], [9.001, 5.64, 6.662], [6.917, 9.256, 12.057], [5.216, 6.1, 6.475], [1.629, 1.094, 7.999], [6.984, 0.368, 11.768], [0.963, 3.523, 8.162], [3.706, 5.909, 13.893], [9.22, 7.273, 9.396], [6.626, 1.234, 14.827], [2.197, 2.065, 11.354], [6.804, 7.956, 11.079], [3.892, 5.738, 10.48], [4.738, 6.342, 15.1], [1.998, 1.741, 12.883], [6.573, 4.87, 8.568], [2.074, 9.091, 7.653], [7.773, 2.323, 15.29], [5.73, 0.861, 10.894], [8.07, 7.803, 18.907], [5.043, 1.58, 15.152], [9.481, 7.414, 15.228], [6.244, 4.941, 6.961], [4.938, 7.596, 7.003], [1.471, 7.997, 8.648], [6.199, 8.6, 7.275], [1.042, 6.544, 6.124], [1.518, 5.007, 5.84], [0.704, 3.779, 6.56], [9.781, 9.052, 18.501], [6.36, 5.007, 17.142], [6.352, 6.504, 20.843], [9.852, 3.981, 20.653], [6.357, 3.592, 18.582], [8.102, 5.388, 21.135], [8.097, 9.268, 22.588], [7.994, 10.353, 18.778], [6.352, 3.979, 20.651], [8.114, 5.063, 19.049], [2.851, 6.503, 20.844], [9.965, 10.476, 17.038], [4.601, 5.389, 21.135], [1.1, 0.141, 21.12], [8.105, 6.829, 22.655], [8.274, 2.62, 18.641], [9.851, 1.26, 20.835], [4.61, 7.819, 18.747], [9.464, 7.843, 16.844], [1.14, 2.589, 18.836], [2.85, 5.149, 17.019], [4.599, 9.269, 22.592], [4.601, 6.828, 22.658], [1.129, 5.167, 18.953], [6.348, 9.232, 20.639], [4.6, 4.015, 22.604], [9.852, 6.506, 20.833], [4.599, 1.573, 22.649], [9.852, 9.235, 20.637], [6.352, 7.978, 22.225], [4.607, 6.377, 17.181], [2.78, 10.413, 17.039], [2.851, 9.229, 20.638], [7.978, 6.333, 17.444], [9.929, 3.791, 18.536], [4.442, 2.613, 18.71], [9.833, 5.194, 17.087], [1.1, 5.389, 21.133], [9.852, 7.976, 22.22], [1.102, 4.015, 22.605], [1.101, 1.572, 22.651], [2.742, 2.427, 16.758], [2.851, 7.978, 22.226], [2.85, 1.256, 20.833], [1.009, 7.873, 18.521], [4.428, 1.26, 17.185], [9.851, 2.722, 22.233], [6.351, 2.722, 22.231], [10.069, 2.498, 16.783], [1.124, 1.177, 17.412], [8.1, 4.015, 22.607], [8.244, 6.284, 15.343], [2.849, 3.979, 20.65], [4.564, 5.118, 18.976], [4.738, 10.349, 18.755], [4.599, 0.14, 21.119], [1.096, 6.828, 22.655], [6.351, 1.256, 20.837], [8.304, 1.267, 17.075], [2.831, 3.831, 18.528], [8.101, 1.573, 22.653], [2.856, 8.95, 18.453], [1.09, 10.364, 19.011], [6.377, 7.683, 16.92], [2.905, 7.619, 16.908], [1.1, 9.268, 22.591], [1.228, 6.396, 17.116], [8.101, 0.142, 21.12], [6.341, 1.872, 17.454], [2.415, 4.987, 14.296], [6.352, 8.924, 18.572], [2.851, 2.722, 22.229], [1.073, 6.417, 12.974], [7.032, 10.438, 15.768], [9.015, 8.445, 14.151], [3.168, 2.89, 14.34], [3.179, 7.108, 12.987], [9.183, 4.136, 14.996], [4.559, 4.77, 12.944], [6.782, 8.047, 14.496]]}, "structure_after_r2SCAN": {"cell_angstrom": [10.5, 10.5, 28.0], "elements": "O O Si O Si O O O O O Si Si O O O O O O O Si O O Si O O O O O Si O O O O Si O Si O Si O O Si O O O Si O O O Si O Si Si Si Si Si O O O O O O O O O Si Si Si Si O Si O Si Hf O O O Hf Hf O O O O O O Hf Hf O O O O O O O O O O O O O O O Hf Hf O O Hf Hf O O Hf Hf O O O Hf O O Hf Hf Hf O Hf O O O O O Hf O O Hf Hf O Hf O O O O Hf Hf O O Hf Hf Ca O O Ca O Ca O Ca", "tags": "00010011011110000011101100110101000001010110010010111111110011111000000011221221212122212111122122222211211112222122112211212112221121111212111211111111", "positions_angstrom": [[3.497, 2.172, 6.44], [4.709, 10.22, 8.767], [0.591, 2.062, 8.802], [7.44, 2.568, 9.242], [2.102, 1.363, 6.45], [1.678, 7.81, 5.342], [0.878, 2.137, 10.388], [3.091, 3.398, 11.451], [9.574, 1.588, 8.458], [8.281, 0.692, 10.849], [6.919, 3.935, 9.828], [8.692, 5.703, 11.65], [5.654, 3.744, 10.791], [1.025, 2.388, 5.785], [9.637, 4.157, 6.533], [4.038, 8.484, 5.994], [7.383, 0.137, 8.409], [5.687, 0.768, 6.6], [5.308, 7.651, 10.541], [4.3, 4.448, 11.274], [9.584, 5.292, 12.878], [10.448, 8.305, 9.075], [4.569, 1.009, 9.745], [8.11, 4.518, 10.743], [1.365, 6.654, 7.723], [8.922, 6.267, 8.154], [7.846, 8.039, 9.702], [2.354, 7.779, 9.988], [2.509, 8.99, 6.1], [0.499, 7.479, 14.646], [2.26, 10.498, 5.575], [3.163, 1.004, 10.497], [4.19, 7.248, 8.371], [8.236, 1.189, 9.277], [9.948, 6.637, 5.807], [6.011, 10.142, 7.741], [7.526, 5.428, 6.113], [3.877, 7.117, 9.982], [5.747, 3.474, 6.515], [6.749, 0.734, 13.269], [4.978, 2.168, 7.054], [7.409, 6.728, 11.945], [9.741, 6.539, 10.696], [4.911, 2.234, 8.698], [9.001, 5.64, 6.662], [6.79, 9.217, 11.835], [5.216, 6.1, 6.475], [1.629, 1.094, 7.999], [6.938, 0.332, 11.716], [0.963, 3.523, 8.162], [3.775, 6.283, 13.433], [9.238, 7.293, 9.336], [6.486, 1.49, 14.69], [2.189, 1.994, 11.371], [6.82, 7.875, 10.932], [3.778, 5.52, 10.209], [4.689, 6.961, 14.614], [1.89, 1.72, 12.886], [6.573, 4.87, 8.568], [2.074, 9.091, 7.653], [7.729, 2.529, 14.876], [5.699, 0.936, 10.897], [8.017, 8.604, 18.368], [4.954, 2.037, 14.802], [9.49, 8.092, 14.764], [6.244, 4.941, 6.961], [4.938, 7.596, 7.003], [1.471, 7.997, 8.648], [6.199, 8.6, 7.275], [1.042, 6.544, 6.124], [1.518, 5.007, 5.84], [0.704, 3.779, 6.56], [9.774, 9.754, 18.074], [6.378, 5.708, 16.641], [6.318, 7.258, 20.4], [9.818, 4.735, 20.21], [6.286, 4.401, 18.16], [8.068, 6.143, 20.692], [8.064, 10.022, 22.146], [7.995, 11.13, 18.458], [6.318, 4.734, 20.208], [8.08, 5.846, 18.607], [2.818, 7.257, 20.402], [9.894, 11.173, 16.642], [4.568, 6.144, 20.692], [1.066, 0.895, 20.678], [8.071, 7.583, 22.212], [8.207, 3.394, 18.308], [9.817, 2.014, 20.392], [4.616, 8.611, 18.222], [9.56, 8.476, 16.402], [1.098, 3.322, 18.4], [2.787, 5.874, 16.569], [4.565, 10.023, 22.15], [4.568, 7.582, 22.215], [1.088, 5.912, 18.514], [6.315, 9.986, 20.197], [4.566, 4.769, 22.161], [9.818, 7.26, 20.39], [4.566, 2.327, 22.207], [9.818, 9.989, 20.195], [6.319, 8.732, 21.783], [4.55, 7.102, 16.729], [2.738, 11.134, 16.64], [2.818, 9.984, 20.196], [7.96, 7.062, 16.991], [9.898, 4.529, 18.133], [4.392, 3.379, 18.338], [9.814, 5.874, 16.648], [1.067, 6.143, 20.691], [9.818, 8.731, 21.777], [1.068, 4.769, 22.163], [1.067, 2.326, 22.209], [2.71, 3.136, 16.369], [2.818, 8.732, 21.783], [2.817, 2.01, 20.391], [0.997, 8.606, 18.103], [4.398, 1.984, 16.856], [9.818, 3.476, 21.79], [6.317, 3.476, 21.789], [9.949, 3.192, 16.43], [1.069, 1.885, 16.99], [8.066, 4.769, 22.165], [8.282, 6.921, 14.906], [2.816, 4.733, 20.207], [4.549, 5.888, 18.496], [4.684, 11.121, 18.393], [4.566, 0.894, 20.676], [1.063, 7.582, 22.212], [6.317, 2.01, 20.394], [8.229, 1.98, 16.861], [2.774, 4.561, 18.083], [8.067, 2.327, 22.211], [2.827, 9.678, 18.023], [1.052, 11.104, 18.577], [6.335, 8.309, 16.432], [2.861, 8.34, 16.462], [1.066, 10.022, 22.149], [1.166, 7.143, 16.66], [8.067, 0.897, 20.677], [6.284, 2.773, 16.992], [2.43, 5.475, 13.865], [6.332, 9.752, 17.968], [2.817, 3.476, 21.786], [1.116, 6.748, 12.524], [6.658, 10.956, 16.017], [8.868, 9.137, 13.788], [3.054, 3.28, 13.968], [3.344, 7.275, 12.244], [8.901, 4.604, 14.81], [4.674, 5.021, 12.755], [6.679, 8.368, 14.08]]}, "run_times": ["melt and quench of 2 cells with the learned potential PET-MAD, 64 runs (152 atoms): 1,801 to 5,402 s each on 4 vCPUs (AMD EPYC, Intel Xeon).", "r²SCAN relaxation, 128 runs (152 atoms): 85 to 883 s each on 16 vCPUs (AMD EPYC, Intel Xeon).", "HSE06 single point, 4 runs (152 atoms): 352 to 643 s each on 16 vCPUs (AMD EPYC, Intel Xeon)."]}